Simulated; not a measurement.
{"material": "A free film of monoclinic (P2₁/c) ZrO2 with (011) faces, 8 layers of cations thick, at +1.5% biaxial strain, bare", "series": ["A free film of monoclinic (P2₁/c) ZrO2 with (011) faces, 8 layers of cations thick, bare. What changes is the strain.", "A free film of a compound in the phase monoclinic (P2₁/c) with (011) faces, 8 layers of cations thick, at +1.5% biaxial strain, bare. What changes is the compound.", "A free film of ZrO2 with faces that come from the fluorite cube's {110}, 8 layers of cations thick, at +1.5% biaxial strain, bare. What changes is the phase and its face."], "method": "Plane-wave PAW DFT in VASP 6.6.1, with static nuclei and a 600 eV cutoff, on a neutral periodic film of Zr16O32 with 14 Å of vacuum and a dipole correction. It was cut from the crystal's r²SCAN+rVV10 structure (indexed on a cell of 5.130, 5.234 and 5.291 Å at 90.0°, 99.1° and 90.0°), with a face of 5.207 × 7.554 Å at 83.5°. Energies are on a 3×1 k-mesh that is shifted off Γ. Levels are on a 2×2 one with Γ, which can miss a band's edge, and so are HSE06's energies, as differences from r²SCAN+rVV10's. One-shot HSE06 is HSE06's energy and levels on r²SCAN+rVV10's orbitals, without self-consistency. There is no vibrational energy, substrate or electrode. The learned potential PET-MAD, with an electrostatic term of ours, relaxed 242 arrangements of a face on 1 cut between the layers of cations, with the inside held, and then 10 whole films. It also relaxed 5 starts made from the forms that like films take at another thickness or strain, in a smaller cell or in a like compound. With steps from PET-MAD, r²SCAN+rVV10 relaxed 1 structure. No larger cell was searched, and no other phase unless this film or a like one fell into it. Every atom was free, with no symmetry. The other functionals' values are single points on that structure and on its crystal's. Quantum ESPRESSO's are from its version 7.5, on PseudoDojo's norm-conserving files at 90 Ry. By our own marks, a film keeps its phase if at most a twentieth of its middle layers' bonds break, as few are new, and as vectors they lie within 0.42 Å of the crystal's on average. A bond that moves by over 1.2 Å counts as broken.", "known_errors": ["r²SCAN+rVV10's bare surface energies, as means over Wulff shapes, against 17 measured on oxides, nearly all by calorimetry on powders: 28% off on average (our mark is 25%), and 7 are too large in size; the changes between them are 79% off (mark 50%), and 37 of 49 go the right way. This missed our marks. The measurements disagree too: monoclinic ZrO2 has 3.45 J/m² by its heat of solution (Radha et al., 2009), and 1.93 by that of adsorbing water (Drazin and Castro, 2015).", "r²SCAN+rVV10's shifts of the outer atoms, against 18 from diffraction on TiO2, Al2O3, MgO and ZnO: 64% off on average (our mark is 40%), and 12 are too large in size; 16 of 18 have the right sign. This missed our marks.", "The crystals' ionisation energies in HSE06, one-shot or self-consistent, against 9 from photoemission on oxides and GaN: 7% off on average (our mark is 10%), and 3 are too large in size; the changes between them are 71% off (mark 50%), and 24 of 27 go the right way. This missed our marks.", "A search with twice the effort, from another seed, found a lower form, by over 0.02 J/m², in 0 of 40 bare films that keep their phase. The largest gain was 0.00 J/m², or 0% of their mean surface energy.", "The records give the forms so found, but a film with no such start may have missed as much.", "In PBEsol, Quantum ESPRESSO's energies for each area differ from VASP's by 1.1% on average, in 82 of our bare films.", "On average over the 319 of our bare ZrO2 films that had both, one-shot HSE06 differs from self-consistent HSE06 by 0.2% in the energy for each area, +0.05 eV (+0.6%) in the ionisation energy and +0.12 eV (+2.4%) in the gap."], "thickness_at_the_crystal's_density_nm": 1.46, "r²SCAN+rVV10_phase": "Of the 78 bonds that its middle has as cut, it has broken 0, and it has made 0 new. As vectors they lie 0.09 Å from the crystal's. The coordination there is 6.7. So it keeps its phase.", "energies": {"about": "The film's energy over that of its crystal under the same strain, for the area of its two faces, so it's their mean.", "surface_energy_J_per_m2": {"r²SCAN+rVV10": 1.742, "r²SCAN": 1.532, "PBEsol": 1.431, "LDA": 1.617, "one-shot HSE06": 1.418, "HSE06": 1.419, "PBEsol in Quantum ESPRESSO": 1.443, "spread_as_percent_of_the_main_value": 19}, "the_compound's_usual_phase": "monoclinic (P2₁/c)", "the_film's_energy_over_that_phase's_crystal_meV_per_cation": {"r²SCAN+rVV10": 544.9, "r²SCAN": 474.5, "PBEsol": 452.9, "LDA": 524.6, "one-shot HSE06": 443.8, "HSE06": 443.7}, "its_own_crystal's_part_of_that_meV_per_cation": {"r²SCAN+rVV10": 13.8, "r²SCAN": 7.3, "PBEsol": 16.5, "LDA": 31.4, "one-shot HSE06": 11.5, "HSE06": 11.2}}, "r²SCAN+rVV10_stress": {"about": "The film's stress beyond its crystal's, as the mean of its two faces. It's positive where a face would shrink, and x is along the cell's first axis.", "surface_stress_N_per_m": {"xx": -2.47, "yy": 1.18, "xy": 0.28}, "the_crystal's_own_GPa": {"xx": 4.29, "yy": 4.24, "xy": -0.61}}, "levels_eV": {"the_top's_vacuum_over_the_bottom's": {"r²SCAN+rVV10": 0.0, "r²SCAN": 0.0, "PBEsol": 0.0, "LDA": 0.0, "HSE06": 0.0}, "about_the_edges": "Against the vacuum beside each face. The film's own edges are its last filled and first empty levels, wherever in the film they lie. The crystal's edges are those of the bulk, placed by the mean potential at the middle layers' cations, so they leave out surface states and confinement.", "the_film's_own_edges": {"r²SCAN+rVV10": {"top": {"ionisation_energy": 6.22, "electron_affinity": 2.15}, "bottom": {"ionisation_energy": 6.22, "electron_affinity": 2.15}, "gap": 4.07}, "one-shot HSE06": {"top": {"ionisation_energy": 6.95, "electron_affinity": 1.72}, "bottom": {"ionisation_energy": 6.95, "electron_affinity": 1.72}, "gap": 5.23}, "HSE06": {"top": {"ionisation_energy": 6.88, "electron_affinity": 1.77}, "bottom": {"ionisation_energy": 6.88, "electron_affinity": 1.77}, "gap": 5.11}}, "the_crystal's_edges": {"r²SCAN+rVV10": {"top": {"ionisation_energy": 6.17, "electron_affinity": 2.04}, "bottom": {"ionisation_energy": 6.17, "electron_affinity": 2.04}, "gap": 4.13}, "one-shot HSE06": {"top": {"ionisation_energy": 6.89, "electron_affinity": 1.6}, "bottom": {"ionisation_energy": 6.89, "electron_affinity": 1.6}, "gap": 5.29}, "HSE06": {"top": {"ionisation_energy": 6.81, "electron_affinity": 1.61}, "bottom": {"ionisation_energy": 6.81, "electron_affinity": 1.61}, "gap": 5.2}}}, "r²SCAN+rVV10_structure": {"about": "Coordinations are Hoppe's effective ones, with their weighted bond lengths. An anion's charge is Bader's, with its hydrogens'. A face's anions are those down to 1.2 Å under its outer layer of cations.", "space_group_within_0.05_A": "P-1", "its_cut_leaves_two_like_faces": true, "the_crystal": {"coordination": 6.7, "bond_A": 2.15, "bader_charge_e": 2.68, "anions": ["4 O on 3 cations at 2.10 Å, -1.31 e", "4 O on 4 cations at 2.22 Å, -1.37 e"]}, "layers_of_cations_from_the_top": {"coordination": [5.1, 6.4, 6.7, 6.7, 6.7, 6.7, 6.4, 5.1], "bond_A": [2.076, 2.14, 2.144, 2.15, 2.15, 2.144, 2.14, 2.076], "bader_charge_e": [2.6, 2.66, 2.68, 2.68, 2.68, 2.68, 2.66, 2.6]}, "spacings_between_them_A": [1.222, 2.296, 1.456, 2.188, 1.456, 2.296, 1.223], "their_changes_from_the_crystal's_percent": [-19.5, 7.4, -4.1, 2.3, -4.1, 7.3, -19.5], "each_face's_anions_and_any_foreign_ones_inside": {"top": ["1 O on 2 cations at 1.98 Å, -1.21 e", "4 O on 3 cations at 2.14 Å, -1.33 e"], "bottom": ["1 O on 2 cations at 1.98 Å, -1.21 e", "4 O on 3 cations at 2.14 Å, -1.33 e"]}, "cell_A": [[5.207, 0.0, 0.0], [0.853, 7.506, 0.0], [0.0, 0.0, 27.4]], "fractional_positions": {"O": "0.2353 0.4591 0.7445; 0.7976 0.0737 0.7359; 0.7197 0.6020 0.7306; 0.3456 0.1166 0.7071; 0.2252 0.8004 0.7001; 0.8784 0.3223 0.6685; 0.7734 0.8454 0.6613; 0.3971 0.4316 0.6563; 0.3010 0.9757 0.6111; 0.9185 0.5811 0.6045; 0.8250 0.1041 0.5977; 0.4546 0.6251 0.5713; 0.3350 0.3027 0.5621; 0.9620 0.8279 0.5351; 0.8706 0.3506 0.5294; 0.4837 0.9498 0.5228; 0.3917 0.4881 0.4772; 0.0049 0.0874 0.4706; 0.9134 0.6101 0.4649; 0.5404 0.1352 0.4379; 0.4208 0.8127 0.4287; 0.0503 0.3337 0.4023; 0.9569 0.8568 0.3955; 0.5744 0.4621 0.3889; 0.4783 0.0063 0.3437; 0.1017 0.5922 0.3387; 0.9969 0.1155 0.3315; 0.6500 0.6373 0.2998; 0.5295 0.3212 0.2929; 0.1556 0.8357 0.2694; 0.0774 0.3641 0.2641; 0.6400 0.9787 0.2555", "Zr": "0.5735 0.8695 0.7225; 0.5590 0.3334 0.7204; 0.0538 0.5699 0.6854; 0.0415 0.0494 0.6682; 0.6563 0.3798 0.5992; 0.6511 0.8356 0.5869; 0.1376 0.0923 0.5453; 0.1356 0.5511 0.5346; 0.7398 0.8871 0.4654; 0.7380 0.3454 0.4548; 0.2242 0.6019 0.4131; 0.2192 0.0578 0.4007; 0.8337 0.3882 0.3318; 0.8214 0.8676 0.3145; 0.3162 0.1044 0.2796; 0.3016 0.5680 0.2775"}}, "run_times": ["a search of the faces with the learned potential PET-MAD, 2 runs (48 atoms): 128 to 208 s each on 16 vCPUs (AMD EPYC).", "relaxations with the learned potential PET-MAD, 2 runs (48 atoms): 25 to 40 s each on 8 vCPUs (AMD EPYC).", "a film's PBEsol single point in Quantum ESPRESSO (48 atoms): 694 s on 16 vCPUs (AMD EPYC).", "a crystal's PBEsol single point in Quantum ESPRESSO, 2 runs (12 atoms): 73 to 91 s each on 8 vCPUs (AMD EPYC)."]}